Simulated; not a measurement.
{"formula": "SrAs", "space_group": "P-62m", "property": "Seebeck coefficient against doping and temperature", "of": {"carriers": "holes"}, "method": {"name": "Boltzmann equation at a constant relaxation time, on HSE06's bands with spin–orbit coupling, as our own script fitted them to its levels and r²SCAN's", "program": "The DFT code and BoltzTraP2 26.3.1", "known_error": "In our tests on 16 doped crystals with gaps under 1 eV in r²SCAN, it missed 66 measured coefficients by 20 μV/K in the median, and nine in ten by under 70."}, "notes": ["BoltzTraP2 interpolated the bands from 209 k-points that symmetry leaves distinct, and misses further points near the edges by about 1 meV.", "The undoped values hang on the gap, and the coefficient above all on the assumption that electrons and holes have the same relaxation time. At 300 K they hold only for a perfect crystal, since a real one's defects can outnumber so few carriers. At 300 K the coefficient can be tens of μV/K off, since the sums count no state over 18 kT from the Fermi level.", "Each mass is that of one parabolic band with as many holes and the same conductivity or Seebeck coefficient. Those are of the holes alone, and count the undoped crystal's own among them.", "The values without an axis are for grains of all orientations side by side.", "While one sign of carrier conducts, the coefficient depends on how the relaxation time changes with energy, and not on its length. The second set of values has scattering in proportion to the density of states, which in doped crystals missed measurements by more, nearly always falling short, and sometimes had the wrong sign.", "Doping only moves the Fermi level in the static crystal's bands, which is crude at 10²¹ per cm³. Phonon drag and polarons are left out, and whether the crystal can be so doped or so heated isn't calculated."], "caution": "Some of these results are doubtful; see the notes after them.", "structure": {"cell": {"a": 8.268, "c": 6.188}, "sites": [["Sr", "3f", 0.3116, 0, 0], ["Sr", "3g", 0.646, 0, 0.5], ["As", "2e", 0, 0, 0.298], ["As", "4h", "1/3", "2/3", 0.2076]], "relaxed_in": "r²SCAN+rVV10", "starting_structure": "a calculated one from the Materials Project"}, "values": {"net_doping_per_cm3": [1e+18, 1e+19, 1e+20, 1e+21], "seebeck_coefficient_microvolt_per_K": {"300 K": [420, 228, 82, 31], "600 K": [462, 327, 157, 58], "900 K": [-128, 323, 214, 80]}, "seebeck_coefficient_with_scattering_by_density_of_states_microvolt_per_K": {"300 K": [365, 179, 40, 6], "600 K": [374, 258, 86, 10], "900 K": [-183, 224, 128, 15]}, "seebeck_coefficient_by_axis_microvolt_per_K": {"a": {"300 K": [419, 228, 81, 31], "600 K": [507, 326, 157, 55], "900 K": [300, 379, 212, 72]}, "c": {"300 K": [420, 229, 82, 31], "600 K": [413, 327, 158, 62], "900 K": [-284, 265, 216, 90]}}, "conductivity_over_relaxation_time_1e18_per_ohm_m_s": {"300 K": [0.049, 0.49, 4.4, 32], "600 K": [0.048, 0.45, 4.2, 31], "900 K": [0.23, 0.44, 3.8, 28]}, "conductivity_over_relaxation_time_by_axis_1e18_per_ohm_m_s": {"a": {"300 K": [0.04, 0.39, 3.6, 26], "600 K": [0.037, 0.36, 3.3, 24], "900 K": [0.092, 0.34, 3.0, 22]}, "c": {"300 K": [0.068, 0.67, 6.2, 44], "600 K": [0.069, 0.62, 5.8, 43], "900 K": [0.5, 0.66, 5.4, 40]}}, "undoped_seebeck_coefficient_microvolt_per_K": {"300 K": -495, "600 K": -300, "900 K": -242}, "undoped_seebeck_coefficient_with_scattering_by_density_of_states_microvolt_per_K": {"300 K": -638, "600 K": -349, "900 K": -257}, "undoped_seebeck_coefficient_by_axis_microvolt_per_K": {"a": {"300 K": 231, "600 K": 198, "900 K": 205}, "c": {"300 K": -735, "600 K": -449, "900 K": -362}}, "undoped_conductivity_over_relaxation_time_1e18_per_ohm_m_s": {"300 K": 3.7e-05, "600 K": 0.022, "900 K": 0.25}, "undoped_conductivity_over_relaxation_time_by_axis_1e18_per_ohm_m_s": {"a": {"300 K": 1.4e-05, "600 K": 0.0077, "900 K": 0.08}, "c": {"300 K": 8.4e-05, "600 K": 0.051, "900 K": 0.6}}, "undoped_carriers_of_each_sign_per_cm3": {"300 K": 200000000000000.0, "600 K": 1.3e+17, "900 K": 1.6e+18}, "fermi_level_below_the_valence_band_top_eV": {"300 K": [-0.06, 0.01, 0.13, 0.41], "600 K": [-0.18, -0.06, 0.1, 0.39], "900 K": [-0.27, -0.15, 0.06, 0.37]}, "conductivity_mass_in_electron_masses": {"300 K": [0.57, 0.58, 0.64, 0.88], "600 K": [0.63, 0.63, 0.68, 0.92], "900 K": [0.7, 0.7, 0.74, 1.0]}, "seebeck_mass_in_electron_masses": {"300 K": [0.56, 0.57, 0.61, 1.0], "600 K": [0.63, 0.63, 0.7, 0.99], "900 K": [0.72, 0.73, 0.78, 0.93]}, "highest_power_factor_over_relaxation_time_1e10_W_per_m_K2_s": {"300 K": 3.8, "600 K": 13, "900 K": 22}, "doping_at_that_power_factor_per_cm3": {"300 K": 4e+20, "600 K": 4e+20, "900 K": 4e+20}, "seebeck_coefficient_at_that_power_factor_microvolt_per_K": {"300 K": 49, "600 K": 90, "900 K": 127}, "with_a_coefficient_of_at_least_100_microvolt_per_K": {"highest_power_factor_over_relaxation_time_1e10_W_per_m_K2_s": {"300 K": 3.1, "600 K": 13}, "doping_at_that_power_factor_per_cm3": {"300 K": 4e+19, "600 K": 3e+20}, "seebeck_coefficient_at_that_power_factor_microvolt_per_K": {"300 K": 129, "600 K": 101}}, "gap_of_these_bands_eV": 0.55}, "ground_state": {"method": "r²SCAN+rVV10", "program": "dft", "energy_above_hull_meV_per_atom": 0, "magnetic_order": "none"}, "notes_on_the_results": {"notes": ["The bands are r²SCAN's, corrected by a fit to HSE06's own levels at 34 k-points. Near the edges the fit misses a point that is left out of it by about 2 meV, on average.", "The bands have a gap of 0.55 eV, against a gap of 0.26 eV in r²SCAN with spin–orbit coupling. HSE06 was made self-consistent on a thin k-mesh, which can widen a narrow gap by about 0.05 eV.", "Within 0.3 eV of their top, the valence bands have maxima at Γ (one valley) and at Γ (one valley, 0.19 eV lower).", "The undoped crystal's own electrons and holes change the coefficient by 10 μV/K or more up to 10¹⁸ per cm³ at 600 K and up to 10¹⁹ at 900 K, and the second set's often at heavier doping and lower temperature too. Those values, of which some even have their sign reversed, hang on the gap, and on giving electrons and holes the same relaxation time.", "The highest power factor is sought among the dopings of 10¹⁷ to 10²¹ per cm³ that give the coefficient the carriers' own sign, and leave the Fermi level within 0.5 eV of the gap. At 300 and 600 K its coefficient is under 100 μV/K in size, so the carriers' own conduction of heat would leave a poor thermoelectric.", "The remaining notes are on the crystal's structure and ground state.", "In r²SCAN+rVV10, a gap as narrow as this crystal's is often half the real one, or less."]}, "run_times": {"this_property": ["r²SCAN single point, 2 runs (12 atoms): 14 s (36 k-points) and 22 s (150 k-points) on 4 vCPUs (AMD EPYC).", "r²SCAN single point with band energies (12 atoms, 80 k-points, bands at 64 k-points): 15 s on 16 vCPUs (AMD EPYC).", "r²SCAN single point with band energies, 2 runs (12 atoms, 80 k-points): 16 s (bands at 6 k-points) and 21 s (bands at 12 k-points) on 4 vCPUs (AMD EPYC).", "r²SCAN+SOC single point with band energies, 6 runs (12 atoms, 80 k-points): from 20 s (bands at 4 k-points) to 77 s (bands at 87 k-points) on 16 vCPUs (AMD EPYC), summing to 4.9 min.", "Gaussian-process model of a hybrid's correction to the bands, 3 runs: 1 to 2 s each on 4 vCPUs (AMD EPYC), summing to 5 s.", "HSE06+SOC single point with band energies, 2 runs (12 atoms, 12 k-points, light settings): 3.6 min (bands at 12 k-points) and 8.5 min (bands at 18 k-points) on 32 vCPUs.", "BoltzTraP2, band interpolation and Boltzmann transport (12 atoms, 18 bands, 209 irreducible k-points): 11 s on 4 vCPUs (AMD EPYC).", "BoltzTraP2, band interpolation and search for valleys (12 atoms, 18 bands, 209 irreducible k-points): 6 s on 4 vCPUs (AMD EPYC).", "Together these used 7.9 vCPU-hours."]}}